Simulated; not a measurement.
{"formula": "Cd3MnBr8", "space_group": "R-3m", "property": "band gap", "method": {"name": "HSE06, without phonons or spin–orbit coupling", "program": "dft", "known_error": "We have no test on such magnets, and in our tests on 44 magnetic insulators of 3d metals HSE06 missed the measured gap by 0.7 eV on average."}, "notes": ["Whether the gap is direct is judged in the zone of the magnetic cell, which is twice as large as the crystal's primitive cell and folds its bands.", "Excitations within a partly filled d shell can absorb light far below this gap.", "The remaining notes are on the crystal's structure and ground state.", "r²SCAN+U+rVV10 can choose the wrong magnetic order, or give one to a crystal that really has none."], "values": {"band_gap_eV": 3.69, "gap_type": "direct", "least_direct_gap_eV": 3.69, "sizes_of_the_largest_moments_within_atomic_spheres_μB": {"Mn": 4.58}}, "structure": {"cell": {"a": 7.906, "c": 18.856}, "sites": [["Cd", "9d", 0.5, 0, 0.5], ["Mn", "3b", 0, 0, 0.5], ["Br", "6c", 0, 0, 0.2498], ["Br", "18h", 0.1627, 0.8373, 0.5821]], "relaxed_in": "r²SCAN+U+rVV10 (U = 1.7 eV on Mn)", "starting_structure": "a calculated one from the Alexandria database"}, "ground_state": {"method": "r²SCAN+U+rVV10", "program": "dft", "energy_above_hull_meV_per_atom": 3, "band_gap_eV": 3.05, "magnetic_order": "antiferromagnetic"}, "notes_on_the_results": {"notes": ["The remaining notes are on the crystal's structure and ground state.", "The crystal's relaxation began in space group C2/m with 12 atoms in the primitive cell, and ended within 0.03 Å of the higher symmetry of space group R-3m.", "The spins lie 7.8 Å or more apart and hardly couple, so they would be paramagnetic at all but the lowest temperatures."]}, "run_times": {"this_property": ["HSE06 single point with band energies (24 atoms, 8 k-points, bands at 4 k-points, spin-polarised): 81 s on 32 vCPUs (Intel Xeon)."]}}